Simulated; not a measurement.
{"formula": "BaNi9As5", "space_group": "P6_3/mmc", "property": "orbital make-up of the electronic states", "method": {"name": "r²SCAN, with Löwdin's projections of the states", "program": "our DFT code", "known_error": "In our tests on 61 crystals, our DFT code and VASP agreed within 0.05 eV on a centre and 1 point on a share nine times in ten, but another choice of orbitals often changes a share by 10 to 60% of itself, and typically moves a centre by 0.1 eV, or by 0.3 for an early metal's d and 0.7 for a metal's p."}, "notes": ["Our DFT code projects the states on free atoms' orbitals, made orthogonal by Löwdin's method, and our own script averages over energy, so counts and shares are approximate.", "A shell's centre is the mean energy of the middle 80% of its filled states, over all its element's atoms, and its marks are the means around their 10% and 90% points. Its count includes its share of the bonds, so a formally empty shell has one too.", "Energies are from the Fermi level, and states are counted down to −12 eV, or −17 for Ba 5p, As 4s and As 4p. A shell may have gaps between its marks, so its centre is a mean and needn't be a level. Weight in a distant band can pull a mark far out, and the centre too.", "Densities of states are of both spins, and are converged to about 5%, except beside narrow peaks and in dips. Those at the Fermi level are averaged over about 0.1 eV, so beside a steep edge they take in its tail.", "The rest of the states lies in shells that aren't named, such as most elements' outer s, or in no orbital, as between the atoms. Most metals' empty p shells aren't projected on, so their neighbours' counts and shares take in part of that weight.", "The empty d shell of Ba is projected on for the shares, and not for the counts.", "The d shell of Ba is wide enough to take in part of the neighbours' states, so its weight at the Fermi level can be too high.", "These states are calculated without spin–orbit coupling, which would split Ba 5p."], "values": {"filled_shells": {"Ba 5p": {"electrons_per_atom": 6.0, "centre_eV": -13.47, "lower_mark_eV": -14.0, "upper_mark_eV": -12.4}, "Ni 3d": {"electrons_per_atom": 8.9, "centre_eV": -2.07, "lower_mark_eV": -4.0, "upper_mark_eV": -0.8}, "As 4s": {"electrons_per_atom": 1.7, "centre_eV": -12.28, "lower_mark_eV": -13.6, "upper_mark_eV": -7.8}, "As 4p": {"electrons_per_atom": 3.9, "centre_eV": -4.73, "lower_mark_eV": -6.8, "upper_mark_eV": -1.5}}, "states_at_the_fermi_level_per_eV_per_atom": 0.62, "mean_states_per_eV_per_atom_in_ranges_from_the_fermi_level": {"−1.5 to 0 eV": 1.34, "−0.3 to 0 eV": 0.67, "0 to 0.3 eV": 0.47, "0 to 1.5 eV": 0.38}, "shares_at_the_fermi_level_percent": {"Ni 3d": 66, "As 4p": 21, "Ba 5d": 6, "As 4s": 1, "the rest": 5}, "states_at_the_fermi_level_per_eV_per_atom_of_its_element": {"Ba 5d": 0.58, "Ni 3d": 0.68, "As 4s": 0.021, "As 4p": 0.39}}, "structure": {"cell": {"a": 6.7, "c": 11.204}, "sites": [["Ba", "2a", 0, 0, 0], ["Ni", "6h", 0.2089, 0.4178, 0.25], ["Ni", "12k", 0.4645, 0.929, 0.6069], ["As", "4f", "1/3", "2/3", 0.0603], ["As", "6h", 0.8272, 0.6544, 0.25]], "relaxed_in": "r²SCAN", "starting_structure": "a calculated one from the Materials Project"}, "ground_state": {"method": "r²SCAN", "program": "our DFT code", "energy_above_hull_meV_per_atom": 0, "magnetic_order": "none"}, "notes_on_the_results": {"notes": ["Within 1.5 eV of the Fermi level the density of states, per eV and atom and averaged over about 0.1 eV, is highest (2.77) at −1.45 eV. It stays above half of that from −2.28 to −0.98 eV, which reaches beyond those 1.5 eV. Within 1.5 eV of the Fermi level it is lowest (0.28) at +1.25 eV."]}, "run_times": {"this_property": ["Our DFT code, r²SCAN single point with density of states, 2 runs (30 atoms, 144 k-points, 864-point k-mesh for the density of states): 86 to 99 s each on 16 vCPUs (AMD EPYC).", "Of these, the runs added for the analysis of the shells (methods run: r²SCAN) used 26 vCPU-minutes.", "Of these, the runs added for the analysis of the Fermi level (methods run: r²SCAN) used 23 vCPU-minutes.", "A calculation may also rest on runs that weren't added for it."]}}